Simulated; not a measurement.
{"formula": "FePtSb6", "space_group": "C2/m", "property": "barrier to an atom's migration", "of": {"atom": "Sb", "mechanism": "vacancy", "path": "the easiest that leads in all three directions"}, "method": {"name": "r²SCAN+rVV10 in a supercell, on paths from nudged elastic bands in the learned potential PET-MAD", "program": "The DFT code, with UPET 0.3.1 and ASE 3.30 for the paths", "known_error": ""}, "notes": ["The barrier is the least energy, above the lowest form of one isolated vacancy, at which the hops that were found join into one network in three directions. The energy to make the vacancy, its binding to other defects, and zero-point motion are left out.", "The supercell has 48 atoms and repeats every 9.2 Å, with the crystal's lattice held. The supercell is neutral, but its vacancy may pass charge to the crystal's bands, and a real one may be charged.", "The potential's own figures come from structures that the learned potential PET-MAD relaxed and DFT didn't. The potential was trained on r²SCAN.", "The limiting hop is that of DFT's path, and needn't be the one that sets the potential's own barrier.", "For such a defect a potential can be much farther from DFT than for a simple ion in a salt.", "An element's sites are numbered in the order in which the structure lists them.", "The search follows a limited number of forms and hops, and can miss a lower path.", "Fixed settings of the search for hops, unless a run says otherwise: BFGS relaxes the defect's forms to 0.015 eV/Å or for 150 steps, whichever comes first. Each hop is first relaxed halfway along, in up to 5 of the roomiest ways past the atoms in between. Only hops that may bear on a barrier, and a few more, get a band, by one of those ways. Another way gets one only if its middle lies below that band's top, so a lower way can be missed. A band starts with 5 to 9 images between its ends, and has springs of 1 eV/Å² and the improved tangent. FIRE moves it to 0.3 eV/Å or for 25 steps, and then, with its top image climbing and looser limits for the others, to 0.04 eV/Å or for 80 steps. A band that passes a resting place is split there. A top image that hasn't settled is then moved on its own, by BFGS. A hop is given up if its ends relax to other places, if over 0.12 eV/Å is left on its top image, or if an atom jumps over 2.2 Å between images. In a larger cell BFGS relaxes each form and saddle to 0.01 eV/Å or for 110 steps, with a saddle kept from moving along its unstable mode, or along its band if none is found. It counts as lost there if its fastest atom's distance to one of its 4 nearest neighbours changes by over 0.3 Å. Any band still running 120 minutes into the search is stopped, and so is any relaxation at 180 minutes.", "Fixed settings of the denser bands in PET-MAD: up to 12 hops that still have no saddle, and may decide the easiest path or the barrier that was asked for, get such bands from two starts, and keep the lower. Those have 7 to 35 images between their ends, whatever number the run has set, and springs of 5 eV/Å². FIRE moves them whole for up to 250 steps, and only then do their top images climb, by BFGS. They are given up 220 minutes into the search, and in this potential the search's other two limits on time are 180 minutes longer than usual.", "Fixed settings of DFT's correction of a hop: it takes up to 10 quasi-Newton steps, which start from the potential's force constants and move no atom over 0.2 Å. They end once the next is predicted to change the energy by under 0.02 eV, or 0.06 after the last that is allowed, and that change is added. A saddle whose first forces reach 0.15 eV/Å (rms) is also tested by a step off it, if any step is left.", "The values leave out spin–orbit coupling.", "The remaining notes are on the crystal's structure and ground state.", "Without spin–orbit coupling, a narrow gap in r²SCAN+rVV10 of a compound of Sb, Te, Hg or Tl can be too wide as well as too narrow."], "structure": {"cell": {"a": 13, "b": 9.189, "c": 9.207, "beta": 134.86}, "sites": [["Fe", "4e", 0.25, 0.25, 0], ["Pt", "4f", 0.25, 0.25, 0.5], ["Sb", "4i", 0.151, 0, 0.3014], ["Sb", "4i", 0.1745, 0, 0.0148], ["Sb", "8j", 0.0099, 0.3442, 0.8478], ["Sb", "8j", 0.155, 0.1627, 0.6651]], "relaxed_in": "r²SCAN+rVV10", "starting_structure": "a calculated one from the Alexandria database"}, "values": {"barrier_in_all_three_directions_eV": 1.25, "hops_calculated_in_DFT": [{"between": "Sb1 and Sb2", "length_Å": 2.86, "direction": "in the ac plane", "saddle_above_the_lowest_form_eV": 0.8}, {"between": "Sb3 and Sb3", "length_Å": 2.86, "direction": "along b", "saddle_above_the_lowest_form_eV": 0.82}, {"between": "Sb4 and Sb4", "length_Å": 2.99, "direction": "along b", "saddle_above_the_lowest_form_eV": 0.87}, {"between": "Sb4 and Sb4", "length_Å": 2.86, "direction": "in the ac plane", "saddle_above_the_lowest_form_eV": 0.87}, {"between": "Sb3 and Sb3", "length_Å": 2.99, "direction": "in the ac plane", "saddle_above_the_lowest_form_eV": 0.94}, {"between": "Sb4 and Sb3", "length_Å": 3.69, "saddle_above_the_lowest_form_eV": 1.21}, {"between": "Sb1 and Sb2", "length_Å": 3.0, "direction": "along [101]", "saddle_above_the_lowest_form_eV": 1.24}, {"between": "Sb4 and Sb3", "length_Å": 3.4, "saddle_above_the_lowest_form_eV": 1.25}, {"between": "Sb1 and Sb3", "length_Å": 4.0, "saddle_above_the_lowest_form_eV": 1.3}, {"between": "Sb3 and Sb2", "length_Å": 3.63, "direction": "along ⟨211⟩", "saddle_above_the_lowest_form_eV": 1.37}, {"between": "Sb1 and Sb4", "length_Å": 3.87, "saddle_above_the_lowest_form_eV": 1.4}, {"between": "Sb1 and Sb4", "length_Å": 3.63, "direction": "along ⟨012⟩", "saddle_above_the_lowest_form_eV": 1.41}, {"between": "Sb1 and Sb3", "length_Å": 3.49, "direction": "along ⟨121⟩", "saddle_above_the_lowest_form_eV": 1.51}, {"between": "Sb4 and Sb3", "length_Å": 3.92, "saddle_above_the_lowest_form_eV": 1.51}, {"between": "Sb4 and Sb2", "length_Å": 3.39, "saddle_above_the_lowest_form_eV": 1.52}, {"between": "Sb4 and Sb3", "length_Å": 3.63, "direction": "along [201]", "saddle_above_the_lowest_form_eV": 1.61}, {"between": "Sb3 and Sb2", "length_Å": 3.51, "direction": "along ⟨121⟩", "saddle_above_the_lowest_form_eV": 1.68}], "energy_above_the_lowest_form_eV": {"Sb1": 0.0, "Sb4": 0.08, "Sb3": 0.12}, "neighbours_of_the_moving_atom": {"at_the_limiting_saddle": "1 Fe at 2.44 Å and 3 Sb at 2.84 to 3.22 Å", "nearest_other_atom_there": "Sb at 3.39 Å", "nearest_Fe_there_had_they_not_moved": "2.33 Å", "nearest_Fe_when_it_is_on_its_lattice_site": "1 at 2.51 Å"}, "by_the_learned_potential_alone": {"barrier_in_all_three_directions_without_size_correction_eV": 1.66, "energies_along_the_limiting_hop_without_size_correction_eV": [0.57, 0.72, 1.3, 1.64, 1.53, 1.28, 1.13, 0.86, 0.52], "limiting_hop_bows_by_Å": 0.4}}, "ground_state": {"method": "r²SCAN+rVV10", "program": "dft", "energy_above_hull_meV_per_atom": 0, "magnetic_order": "none"}, "notes_on_the_results": {"notes": ["As the potential relaxes it in this supercell, without DFT, the vacancy is lowest at Sb1. It is 0.52 eV higher at Sb3, 0.56 eV higher at Sb4 and 0.74 eV higher at Sb2.", "The barrier isn't corrected for the strain between the defect and its periodic copies, which is often worth 0.1 eV. The potential's correction, from a cell of 240 atoms (20.0 Å), wasn't applied, since the potential misses r²SCAN+rVV10's energy for a form or saddle here by over 0.2 eV. With the larger cell's energies, the potential's own barrier would go from 1.66 to 1.71 eV. No elastic band was run there, and its forms and saddles were only relaxed again, so one of them may have turned into another.", "The supercell's net moment is 1.0 μB with the vacancy at rest, and 2.0 at the saddle. Each was started from one pattern of spins, and other states of the spins or orbitals, which weren't searched, could shift the barrier.", "On the potential's vacancy and saddle, r²SCAN+rVV10 found forces of 0.18 eV/Å (rms). Relaxing them in r²SCAN+rVV10 moved atoms by up to 0.14 Å. That took 1 step for the vacancy and 2 steps for the saddle.", "Of 30 candidate hops, the potential has a finished band for 18. With no correction for the cell's size, it has the limiting hop's top at 1.64 eV. The lowest hop that this calculation left to the potential is one from Sb4 to Sb2, of 3.74 Å along ⟨122⟩, with its top at 2.13 eV. Those with no finished band include one from Sb1 to Sb4, of 4.46 Å along ⟨210⟩, whose roughly relaxed middle lies at 2.86 eV.", "The easiest path, which crosses the crystal in the bc plane, takes 1.21 eV, by a calculation that rests partly on structures which only the potential relaxed.", "In the supercell the potential has 1.57 eV for the saddle that limits its own easiest path, and on the same structures, with no atom moved, a second potential, PET-OMat, has 1.53 eV."]}, "run_times": {"this_property": ["The learned potential PET-MAD, relaxations and nudged elastic bands for a vacancy's hops, then single points of the smaller cell in PET-OMat (47 atoms, at least 18 paths, minima and saddles relaxed again with 239 atoms): 8.0 min on 16 vCPUs (AMD EPYC).", "The learned potential PET-MAD, finite-difference Hessian to precondition DFT's steps, 20 runs (47 atoms): 28 to 44 s each on 4 vCPUs, summing to 12 min.", "r²SCAN+rVV10 single point, 72 runs (47 atoms, 6 k-points, spin-polarised): 31 s to 2.1 min each on 16 vCPUs, summing to 64 min.", "Together these used 20 vCPU-hours."]}}